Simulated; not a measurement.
{"material": "amorphous Nd₂O₃ on Si", "family": "amorphous insulators on silicon, germanium and other cubic channels", "design": {"channel": "Si", "host": "Nd", "guest": null, "share": 0.5, "nitrogen": 0}, "what": "one periodic stack of amorphous Nd₂O₃ and Si(001), with two interfaces", "formula": "Nd42O79Si88", "method": "A stack is periodic, with two abrupt interfaces on Si(001), and has no native oxide, interlayer, hydrogen or fixed charge. The insulator has just enough extra anions to take the electrons of the faces' cut bonds. The insulator was melted and quenched between the faces by the learned potential PET-MAD, with every mass set to 25 u, under restraints that keep the channel whole, its back bonds free of anions, the anions apart and the film unpolarised. Then r²SCAN relaxed it for up to about eight steps at one k-point, with the channel's inner planes held, and lined up the two sides by the potentials at their atoms. The insulator's edges are medians over 6 cells of the glass alone, which PET-MAD quenched and r²SCAN relaxed. They are from PBE0 with 1/ε∞ of exact exchange, in one snapshot of PET-MAD's zero-point and 300 K vibrations. The channel's edges are HSE06's at r²SCAN's lattice, with the valence edge raised as spin–orbit coupling raises r²SCAN's. The code is our DFT code, but for the channel's lattice and spin–orbit shift and the glass's ε∞, which are VASP's.", "check_against_measurements": {"summary": "This method failed its check, against internal photoemission from one group on 12 channels and photoemission from seven groups on silicon. Between channels, a change in the insulator's conduction edge over the channel's valence edge was 0.68 eV off (root mean square), where 0.5 was allowed and predicting no change gives 0.70. A change of insulator was 0.69 eV off for electrons, against 0.64, and 0.87 for holes, against 0.92. Without silica, both were about twice as far off as predicting no change. Against internal photoemission, the conduction edges of insulators other than silica lay 0.5 eV too low on silicon, on average, and 0.5 eV too high on germanium. Barriers for holes were 0.7 eV too high on average, and Al₂O₃'s and HfO₂'s on silicon 0.9 to 2.3 eV too high. Nine of the alloy channels weren't compared, SiGe among them. The channel's gap, which the barrier for electrons subtracts, is unchecked, as are the density, the permittivity and the bonds.", "properties": {}}, "known_limit": "Where our DFT code holds a lanthanide's 4f shell in the core, it uses pslibrary's PAW files with an added f projector. That projector was set by agreement with VASP, so a repeat in VASP isn't wholly independent.", "caveats": ["The potential feels no long-range field, and it sets where the ions near the interface end up, and so the interface's dipole. Melting eight pairs again in r²SCAN moved their mean barriers by up to 0.7 eV, and the standard errors leave that out.", "A stack has a gap if r²SCAN gives it over 0.3 eV at its one k-point. The others are averaged in, and the mean is unsound if they are the majority.", "The learned potential treated Nd as La. DFT has Nd with its 4f shell in the core, so the edges leave out any 4f levels.", "By our own rule, a cell is partly crystallised if its cations' strongest Bragg peak is over half a perfect crystal's. Glassy ones have 0.15 to 0.4 of it, and some lie between.", "The hybrid's gaps of these glasses can miss those of real films by about 2 eV either way. Silica's is 9.9 eV against a measured 8.9 (Afanas'ev and Stesmans, 2000)."], "this_stack": {"electron_barrier_ev": 1.15, "hole_barrier_ev": 2.685, "r2scan_gap_at_one_k_point_ev": 1.126}, "mean_of_all_stacks": {"electron_barrier_ev": 1.434, "hole_barrier_ev": 2.401, "percent_with_a_gap": 100.0}, "partly_crystallised": false, "strongest_bragg_peak_of_the_cations": 0.326, "mean_atom_of_the_channel_faces": {"bonds_to_insulator_anions": 2.062, "bonds_to_insulator_cations": 0.0, "bonds_along_the_face": 0.0, "share_with_under_four_bonds": 0.062}, "largest_force_left_ev_angstrom": 0.185, "quench_ps": 13.8, "structure_from_learned_potential": {"lattice_angstrom": [[10.88, 0.0, 0.0], [0.0, 10.88, 0.0], [0.0, 0.0, 32.981]], "sites_fractional": [["Si", 0.976, 0.9697, 0.4164], ["Si", 0.2559, 0.2762, 0.4071], ["Si", 0.0321, 0.5146, 0.4067], ["Si", 0.2358, 0.7353, 0.4113], ["Si", 0.5289, 0.014, 0.4172], ["Si", 0.7278, 0.2314, 0.4194], ["Si", 0.4709, 0.4742, 0.4161], ["Si", 0.7629, 0.7685, 0.4082], ["Si", 0.1275, 0.3779, 0.3633], ["Si", 0.3783, 0.1227, 0.3751], ["Si", 0.123, 0.877, 0.3724], ["Si", 0.3811, 0.626, 0.3724], ["Si", 0.621, 0.3703, 0.3758], ["Si", 0.8745, 0.1256, 0.3768], ["Si", 0.6256, 0.8821, 0.3699], ["Si", 0.8763, 0.6231, 0.371], ["Si", 0.9944, 0.2451, 0.3303], ["Si", 0.2514, 0.0014, 0.3317], ["Si", 0.001, 0.7501, 0.3299], ["Si", 0.2573, 0.5071, 0.3278], ["Si", 0.5001, 0.2486, 0.3315], ["Si", 0.754, 0.0061, 0.3304], ["Si", 0.5015, 0.752, 0.3303], ["Si", 0.7466, 0.4959, 0.3321], ["Si", 0.125, 0.125, 0.2886], ["Si", 0.375, 0.375, 0.2886], ["Si", 0.125, 0.625, 0.2886], ["Si", 0.375, 0.875, 0.2886], ["Si", 0.625, 0.125, 0.2886], ["Si", 0.875, 0.375, 0.2886], ["Si", 0.625, 0.625, 0.2886], ["Si", 0.875, 0.875, 0.2886], ["Si", 0.0, 0.0, 0.2474], ["Si", 0.25, 0.25, 0.2474], ["Si", 0.0, 0.5, 0.2474], ["Si", 0.25, 0.75, 0.2474], ["Si", 0.5, 0.0, 0.2474], ["Si", 0.75, 0.25, 0.2474], ["Si", 0.5, 0.5, 0.2474], ["Si", 0.75, 0.75, 0.2474], ["Si", 0.125, 0.375, 0.2062], ["Si", 0.375, 0.125, 0.2062], ["Si", 0.125, 0.875, 0.2062], ["Si", 0.375, 0.625, 0.2062], ["Si", 0.625, 0.375, 0.2062], ["Si", 0.875, 0.125, 0.2062], ["Si", 0.625, 0.875, 0.2062], ["Si", 0.875, 0.625, 0.2062], ["Si", 0.0, 0.25, 0.1649], ["Si", 0.25, 0.0, 0.1649], ["Si", 0.0, 0.75, 0.1649], ["Si", 0.25, 0.5, 0.1649], ["Si", 0.5, 0.25, 0.1649], ["Si", 0.75, 0.0, 0.1649], ["Si", 0.5, 0.75, 0.1649], ["Si", 0.75, 0.5, 0.1649], ["Si", 0.125, 0.125, 0.1237], ["Si", 0.375, 0.375, 0.1237], ["Si", 0.125, 0.625, 0.1237], ["Si", 0.375, 0.875, 0.1237], ["Si", 0.625, 0.125, 0.1237], ["Si", 0.875, 0.375, 0.1237], ["Si", 0.625, 0.625, 0.1237], ["Si", 0.875, 0.875, 0.1237], ["Si", 0.9977, 0.9985, 0.0818], ["Si", 0.2488, 0.2539, 0.0809], ["Si", 0.0058, 0.492, 0.0822], ["Si", 0.2508, 0.751, 0.0802], ["Si", 0.4967, 0.0009, 0.0811], ["Si", 0.7482, 0.2549, 0.0827], ["Si", 0.4919, 0.5063, 0.0813], ["Si", 0.7509, 0.7532, 0.082], ["Si", 0.1354, 0.3812, 0.0362], ["Si", 0.3676, 0.1249, 0.0385], ["Si", 0.12, 0.8745, 0.0379], ["Si", 0.3668, 0.6233, 0.0359], ["Si", 0.6188, 0.3788, 0.0416], ["Si", 0.8738, 0.1296, 0.0423], ["Si", 0.6262, 0.8797, 0.0397], ["Si", 0.8785, 0.6194, 0.0438], ["Si", 0.0137, 0.2352, 0.0004], ["Si", 0.2181, 0.0232, 0.9963], ["Si", 0.0165, 0.7179, 0.9999], ["Si", 0.2358, 0.5135, 0.9793], ["Si", 0.5127, 0.2375, 0.9999], ["Si", 0.7319, 0.0285, 0.0002], ["Si", 0.5164, 0.7416, 0.9981], ["Si", 0.7246, 0.5283, 0.0036], ["O", 0.2322, 0.1383, 0.7945], ["O", 0.002, 0.4518, 0.4502], ["Nd", 0.075, 0.2971, 0.7886], ["O", 0.9915, 0.5011, 0.678], ["O", 0.1692, 0.8578, 0.5925], ["Nd", 0.279, 0.2348, 0.5631], ["Nd", 0.8617, 0.6045, 0.4875], ["O", 0.0162, 0.0758, 0.8721], ["O", 0.49, 0.0438, 0.6754], ["O", 0.2949, 0.2104, 0.6494], ["Nd", 0.5712, 0.6226, 0.6957], ["O", 0.0711, 0.6412, 0.5187], ["O", 0.4368, 0.36, 0.8246], ["O", 0.9222, 0.5933, 0.7997], ["Nd", 0.2359, 0.5436, 0.4884], ["Nd", 0.1366, 0.6074, 0.8291], ["Nd", 0.3923, 0.4294, 0.7608], ["Nd", 0.5596, 0.0564, 0.5303], ["O", 0.9504, 0.9533, 0.7962], ["O", 0.1516, 0.3766, 0.5245], ["O", 0.5041, 0.5158, 0.4619], ["O", 0.2175, 0.9446, 0.6832], ["O", 0.6716, 0.5939, 0.5291], ["O", 0.1079, 0.7891, 0.8785], ["O", 0.9033, 0.9989, 0.664], ["O", 0.4334, 0.638, 0.7538], ["Nd", 0.9644, 0.5107, 0.9282], ["O", 0.6123, 0.1537, 0.8756], ["Nd", 0.4133, 0.5612, 0.5987], ["O", 0.3981, 0.7302, 0.6603], ["O", 0.9797, 0.3117, 0.6162], ["O", 0.1403, 0.0995, 0.5276], ["Nd", 0.0346, 0.8789, 0.5336], ["O", 0.0936, 0.2044, 0.7223], ["Nd", 0.4426, 0.1472, 0.8213], ["O", 0.9009, 0.9335, 0.5841], ["O", 0.3721, 0.621, 0.5341], ["O", 0.935, 0.7384, 0.9592], ["O", 0.0311, 0.0059, 0.4605], ["Nd", 0.8528, 0.1342, 0.6122], ["O", 0.4372, 0.0856, 0.5866], ["Nd", 0.1343, 0.3469, 0.6658], ["O", 0.1129, 0.1278, 0.9813], ["Nd", 0.6974, 0.284, 0.73], ["Nd", 0.017, 0.8292, 0.6392], ["Nd", 0.4488, 0.778, 0.814], ["O", 0.2698, 0.9684, 0.9535], ["O", 0.7941, 0.9012, 0.8685], ["O", 0.3378, 0.6325, 0.8631], ["O", 0.6285, 0.671, 0.8379], ["Nd", 0.5183, 0.7234, 0.491], ["O", 0.3254, 0.1962, 0.888], ["O", 0.7249, 0.2586, 0.6587], ["Nd", 0.7358, 0.7515, 0.5774], ["Nd", 0.3538, 0.9236, 0.6272], ["O", 0.8383, 0.2982, 0.7918], ["O", 0.875, 0.4212, 0.531], ["O", 0.4914, 0.7977, 0.9521], ["Nd", 0.5095, 0.2324, 0.637], ["O", 0.0359, 0.7871, 0.7116], ["O", 0.2841, 0.7731, 0.4564], ["O", 0.6363, 0.595, 0.6259], ["O", 0.7749, 0.0877, 0.7443], ["Nd", 0.6527, 0.3814, 0.5269], ["Nd", 0.8112, 0.4624, 0.6413], ["Nd", 0.7952, 0.7794, 0.8123], ["Nd", 0.7712, 0.4603, 0.8354], ["O", 0.4805, 0.369, 0.5765], ["O", 0.9107, 0.6518, 0.6086], ["O", 0.62, 0.13, 0.9868], ["O", 0.7735, 0.2866, 0.4626], ["O", 0.6257, 0.6358, 0.9879], ["O", 0.1758, 0.4172, 0.9445], ["Nd", 0.7894, 0.0832, 0.8252], ["Nd", 0.938, 0.9095, 0.9147], ["O", 0.7897, 0.9992, 0.9565], ["O", 0.8663, 0.3506, 0.885], ["O", 0.5015, 0.205, 0.755], ["O", 0.3483, 0.3846, 0.425], ["O", 0.5614, 0.851, 0.5475], ["O", 0.4825, 0.9525, 0.4596], ["Nd", 0.4533, 0.0559, 0.9194], ["O", 0.1206, 0.3995, 0.8545], ["O", 0.2267, 0.458, 0.6083], ["O", 0.6974, 0.1939, 0.5632], ["O", 0.7729, 0.4839, 0.9591], ["Nd", 0.3937, 0.4172, 0.8921], ["O", 0.2184, 0.7743, 0.7945], ["Nd", 0.1112, 0.2403, 0.9032], ["O", 0.3897, 0.163, 0.507], ["Nd", 0.2637, 0.768, 0.7235], ["O", 0.7269, 0.7601, 0.7351], ["O", 0.3472, 0.5645, 0.949], ["O", 0.8541, 0.7807, 0.5205], ["Nd", 0.9973, 0.2656, 0.4898], ["O", 0.1756, 0.2235, 0.4448], ["Nd", 0.7158, 0.2796, 0.9269], ["Nd", 0.151, 0.9547, 0.8296], ["O", 0.6977, 0.7055, 0.4469], ["O", 0.6124, 0.4521, 0.8929], ["O", 0.63, 0.9448, 0.8015], ["Nd", 0.3141, 0.1036, 0.7184], ["O", 0.7484, 0.4912, 0.7083], ["O", 0.9478, 0.2855, 0.9591], ["O", 0.1282, 0.6293, 0.9778], ["O", 0.8714, 0.8632, 0.4245], ["Nd", 0.2878, 0.7581, 0.9188], ["Nd", 0.6551, 0.6535, 0.9096], ["Nd", 0.26, 0.0412, 0.4714], ["O", 0.3996, 0.9205, 0.7525], ["Nd", 0.0436, 0.5051, 0.574], ["O", 0.4815, 0.2799, 0.9536], ["Nd", 0.9156, 0.6206, 0.7296], ["Nd", 0.6115, 0.9534, 0.7308], ["O", 0.1342, 0.6219, 0.4212], ["Nd", 0.9753, 0.0124, 0.7268], ["O", 0.487, 0.4183, 0.6956], ["O", 0.6279, 0.1211, 0.4315], ["O", 0.1788, 0.4675, 0.7664], ["O", 0.8453, 0.6164, 0.8829], ["O", 0.376, 0.9285, 0.8654]]}, "structure_after_r2scan": {"lattice_angstrom": [[10.88, 0.0, 0.0], [0.0, 10.88, 0.0], [0.0, 0.0, 32.981]], "sites_fractional": [["Si", 0.9777, 0.9658, 0.4183], ["Si", 0.2546, 0.2743, 0.4079], ["Si", 0.032, 0.5143, 0.4085], ["Si", 0.2375, 0.7329, 0.4124], ["Si", 0.5271, 0.0116, 0.42], ["Si", 0.726, 0.2304, 0.4222], ["Si", 0.463, 0.4779, 0.4161], ["Si", 0.7643, 0.765, 0.4108], ["Si", 0.1254, 0.3768, 0.3644], ["Si", 0.3779, 0.1208, 0.3764], ["Si", 0.1227, 0.8746, 0.3735], ["Si", 0.3776, 0.6255, 0.3713], ["Si", 0.6199, 0.3714, 0.3783], ["Si", 0.8746, 0.1247, 0.3792], ["Si", 0.6249, 0.879, 0.3723], ["Si", 0.8769, 0.6226, 0.3721], ["Si", 0.9929, 0.2438, 0.3308], ["Si", 0.2508, 0.0002, 0.3322], ["Si", 0.0006, 0.7489, 0.3302], ["Si", 0.2545, 0.5051, 0.3277], ["Si", 0.5007, 0.2486, 0.3325], ["Si", 0.7529, 0.0047, 0.3318], ["Si", 0.5017, 0.752, 0.3305], ["Si", 0.7462, 0.4952, 0.3327], ["Si", 0.125, 0.125, 0.2886], ["Si", 0.375, 0.375, 0.2886], ["Si", 0.125, 0.625, 0.2886], ["Si", 0.375, 0.875, 0.2886], ["Si", 0.625, 0.125, 0.2886], ["Si", 0.875, 0.375, 0.2886], ["Si", 0.625, 0.625, 0.2886], ["Si", 0.875, 0.875, 0.2886], ["Si", 0.0, 0.0, 0.2474], ["Si", 0.25, 0.25, 0.2474], ["Si", 0.0, 0.5, 0.2474], ["Si", 0.25, 0.75, 0.2474], ["Si", 0.5, 0.0, 0.2474], ["Si", 0.75, 0.25, 0.2474], ["Si", 0.5, 0.5, 0.2474], ["Si", 0.75, 0.75, 0.2474], ["Si", 0.125, 0.375, 0.2062], ["Si", 0.375, 0.125, 0.2062], ["Si", 0.125, 0.875, 0.2062], ["Si", 0.375, 0.625, 0.2062], ["Si", 0.625, 0.375, 0.2062], ["Si", 0.875, 0.125, 0.2062], ["Si", 0.625, 0.875, 0.2062], ["Si", 0.875, 0.625, 0.2062], ["Si", 0.0, 0.25, 0.1649], ["Si", 0.25, 0.0, 0.1649], ["Si", 0.0, 0.75, 0.1649], ["Si", 0.25, 0.5, 0.1649], ["Si", 0.5, 0.25, 0.1649], ["Si", 0.75, 0.0, 0.1649], ["Si", 0.5, 0.75, 0.1649], ["Si", 0.75, 0.5, 0.1649], ["Si", 0.125, 0.125, 0.1237], ["Si", 0.375, 0.375, 0.1237], ["Si", 0.125, 0.625, 0.1237], ["Si", 0.375, 0.875, 0.1237], ["Si", 0.625, 0.125, 0.1237], ["Si", 0.875, 0.375, 0.1237], ["Si", 0.625, 0.625, 0.1237], ["Si", 0.875, 0.875, 0.1237], ["Si", 0.9979, 0.9983, 0.0819], ["Si", 0.2498, 0.2535, 0.0804], ["Si", 0.0072, 0.4907, 0.0819], ["Si", 0.2515, 0.7492, 0.0795], ["Si", 0.4991, 0.9991, 0.0807], ["Si", 0.7491, 0.2538, 0.0827], ["Si", 0.4908, 0.507, 0.0809], ["Si", 0.751, 0.7526, 0.0814], ["Si", 0.1368, 0.3806, 0.0351], ["Si", 0.3698, 0.1223, 0.0382], ["Si", 0.1188, 0.8734, 0.0379], ["Si", 0.3676, 0.6238, 0.0338], ["Si", 0.617, 0.3761, 0.042], ["Si", 0.8757, 0.1297, 0.0422], ["Si", 0.6283, 0.8797, 0.038], ["Si", 0.8788, 0.6169, 0.0434], ["Si", 0.0175, 0.2332, 0.0004], ["Si", 0.2202, 0.0195, 0.996], ["Si", 0.0149, 0.7176, 0.9988], ["Si", 0.2366, 0.5148, 0.9778], ["Si", 0.516, 0.2329, 0.9989], ["Si", 0.7384, 0.0282, 0.9992], ["Si", 0.5187, 0.7404, 0.9962], ["Si", 0.7232, 0.5232, 0.0038], ["O", 0.2266, 0.1298, 0.795], ["O", 0.9974, 0.4534, 0.4522], ["Nd", 0.0728, 0.2926, 0.7877], ["O", 0.9926, 0.4971, 0.6831], ["O", 0.1661, 0.8566, 0.5931], ["Nd", 0.2851, 0.2408, 0.562], ["Nd", 0.8614, 0.5993, 0.4908], ["O", 0.0335, 0.0615, 0.8778], ["O", 0.488, 0.0296, 0.6748], ["O", 0.306, 0.2243, 0.6593], ["Nd", 0.5708, 0.6151, 0.6979], ["O", 0.0718, 0.643, 0.522], ["O", 0.4333, 0.3559, 0.8234], ["O", 0.9134, 0.5996, 0.7998], ["Nd", 0.2374, 0.5539, 0.4907], ["Nd", 0.1298, 0.6061, 0.8291], ["Nd", 0.3842, 0.4325, 0.7624], ["Nd", 0.5512, 0.048, 0.5349], ["O", 0.9463, 0.9602, 0.7967], ["O", 0.1577, 0.3824, 0.525], ["O", 0.4848, 0.5304, 0.4614], ["O", 0.2199, 0.9356, 0.6812], ["O", 0.6753, 0.5849, 0.5306], ["O", 0.1047, 0.7789, 0.8781], ["O", 0.9002, 0.0001, 0.6645], ["O", 0.4267, 0.6359, 0.7541], ["Nd", 0.9578, 0.5092, 0.9316], ["O", 0.603, 0.1487, 0.8745], ["Nd", 0.4164, 0.5525, 0.6002], ["O", 0.3964, 0.7135, 0.6595], ["O", 0.9728, 0.3102, 0.6186], ["O", 0.1368, 0.1089, 0.5285], ["Nd", 0.0316, 0.8761, 0.5358], ["O", 0.0921, 0.1931, 0.7217], ["Nd", 0.4323, 0.1475, 0.8202], ["O", 0.8981, 0.9304, 0.5859], ["O", 0.3766, 0.6208, 0.5369], ["O", 0.9304, 0.7343, 0.9585], ["O", 0.0375, 0.9947, 0.4626], ["Nd", 0.8494, 0.1328, 0.6143], ["O", 0.4234, 0.0794, 0.589], ["Nd", 0.125, 0.3406, 0.6667], ["O", 0.1184, 0.1272, 0.9813], ["Nd", 0.6854, 0.286, 0.7296], ["Nd", 0.014, 0.8341, 0.6398], ["Nd", 0.4385, 0.7752, 0.8129], ["O", 0.2749, 0.9605, 0.9542], ["O", 0.794, 0.9043, 0.8658], ["O", 0.3303, 0.6242, 0.8605], ["O", 0.6164, 0.6722, 0.84], ["Nd", 0.5235, 0.7193, 0.4941], ["O", 0.3165, 0.2012, 0.8879], ["O", 0.7192, 0.2562, 0.6596], ["Nd", 0.7387, 0.7404, 0.5786], ["Nd", 0.3514, 0.9066, 0.6278], ["O", 0.8366, 0.2947, 0.7932], ["O", 0.8796, 0.414, 0.5345], ["O", 0.4959, 0.7886, 0.9491], ["Nd", 0.5074, 0.2173, 0.6377], ["O", 0.0288, 0.7928, 0.7118], ["O", 0.2893, 0.7674, 0.4575], ["O", 0.6379, 0.5887, 0.6284], ["O", 0.7658, 0.0856, 0.7449], ["Nd", 0.6663, 0.3685, 0.5305], ["Nd", 0.8141, 0.4608, 0.6457], ["Nd", 0.7769, 0.7753, 0.8135], ["Nd", 0.7812, 0.4561, 0.8372], ["O", 0.4831, 0.3591, 0.5795], ["O", 0.9142, 0.6461, 0.6117], ["O", 0.6276, 0.1309, 0.9847], ["O", 0.769, 0.2836, 0.4665], ["O", 0.628, 0.6329, 0.9875], ["O", 0.1726, 0.4215, 0.9419], ["Nd", 0.7755, 0.0779, 0.8213], ["Nd", 0.9353, 0.9002, 0.9121], ["O", 0.8025, 0.9986, 0.9565], ["O", 0.8693, 0.3447, 0.8864], ["O", 0.4968, 0.1868, 0.7543], ["O", 0.3448, 0.3835, 0.4261], ["O", 0.5659, 0.8449, 0.5515], ["O", 0.4825, 0.9504, 0.4631], ["Nd", 0.4402, 0.0611, 0.9172], ["O", 0.1123, 0.394, 0.8512], ["O", 0.2256, 0.451, 0.6101], ["O", 0.6935, 0.179, 0.5653], ["O", 0.7663, 0.4736, 0.959], ["Nd", 0.3874, 0.4139, 0.8906], ["O", 0.2097, 0.7698, 0.793], ["Nd", 0.0999, 0.244, 0.9023], ["O", 0.3921, 0.1642, 0.5087], ["Nd", 0.2613, 0.7659, 0.7237], ["O", 0.7161, 0.758, 0.7352], ["O", 0.3471, 0.5649, 0.9463], ["O", 0.855, 0.7748, 0.5229], ["Nd", 0.0075, 0.2704, 0.4923], ["O", 0.1736, 0.2208, 0.4457], ["Nd", 0.7075, 0.2759, 0.9242], ["Nd", 0.1436, 0.9501, 0.8297], ["O", 0.7028, 0.6995, 0.4499], ["O", 0.6084, 0.4429, 0.8912], ["O", 0.6192, 0.938, 0.8017], ["Nd", 0.3116, 0.0965, 0.7176], ["O", 0.7494, 0.4918, 0.7107], ["O", 0.9523, 0.2863, 0.9593], ["O", 0.1267, 0.6309, 0.9762], ["O", 0.8705, 0.8621, 0.4271], ["Nd", 0.2901, 0.7563, 0.915], ["Nd", 0.6495, 0.6394, 0.9098], ["Nd", 0.258, 0.0458, 0.4738], ["O", 0.3944, 0.9102, 0.7521], ["Nd", 0.0466, 0.504, 0.5755], ["O", 0.4814, 0.2747, 0.9525], ["Nd", 0.9096, 0.6262, 0.7306], ["Nd", 0.6047, 0.9518, 0.7317], ["O", 0.1375, 0.6181, 0.4236], ["Nd", 0.9671, 0.012, 0.7278], ["O", 0.5057, 0.412, 0.7049], ["O", 0.6265, 0.1192, 0.4333], ["O", 0.1745, 0.461, 0.7656], ["O", 0.8424, 0.6122, 0.8842], ["O", 0.3653, 0.9223, 0.865]]}, "definitions": "The barrier for holes is the channel's valence edge less the insulator's, and that for electrons is the insulator's conduction edge less the channel's. By our own rule, the glass's valence edge passes over one filled level for every 20 anions, which in oxides usually puts it 0.2 to 0.7 eV under the highest, and with nitrogen can put it further. Its conduction edge passes over up to as many empty levels that are spread over fewer than ten atoms.", "run_times": ["r²SCAN and HSE06 on the channel's crystal in our DFT code (8 atoms): 26 s on 16 vCPUs (Intel Xeon).", "melt, quench and vibrations of the glass with PET-MAD, 6 runs (95 atoms): 1,860 to 2,078 s each on 4 vCPUs (AMD EPYC).", "r²SCAN relaxation of the glass in our DFT code, 6 runs (95 atoms): 143 to 691 s each on 16 vCPUs (AMD EPYC, Intel Xeon).", "levels of the glass in our DFT code, once with HSE06 and twice with dielectric-dependent PBE0, 6 runs (95 atoms): 255 to 420 s each on 16 vCPUs (AMD EPYC, Intel Xeon).", "melt and quench of the insulator on the channel with PET-MAD, 10 runs (209 atoms): 491 to 1,402 s each on 16 vCPUs (AMD EPYC, Intel Xeon).", "r²SCAN relaxation of the stack in our DFT code, 10 runs (209 atoms): 142 to 438 s each on 16 vCPUs (AMD EPYC, Intel Xeon)."]}